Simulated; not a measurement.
{"formula": "Cs2In2(Te4O10)(TeO3)2", "space_group": "P-1", "property": "band gap under pressure", "method": {"name": "r²SCAN, from cells of slightly less and more volume with the shape and atoms relaxed, at 0 K", "program": "dft", "known_error": "In our tests of r²SCAN on nine mostly stiff crystals without moments, the gap's dE/d ln V was on average 1.0 eV from the measured one and its dE/dP 7 meV per GPa, though a soft crystal's error per GPa can be many times that."}, "notes": ["The slopes leave out spin–orbit coupling, which can change them.", "The remaining notes are on the crystal's structure and ground state.", "The gap in r²SCAN is typically 20 to 30% too narrow, by our tests."], "caution": "Some of these results are doubtful; see the notes after them.", "structure": {"cell": {"a": 5.831, "b": 7.849, "c": 11.349, "alpha": 79.27, "beta": 89.44, "gamma": 70.03}, "sites": [["Cs", "2i", 0.1743, 0.6128, 0.3385], ["In", "1a", 0, 0, 0], ["In", "1f", 0.5, 0, 0.5], ["Te", "2i", 0.0721, 0.8276, 0.6524], ["Te", "2i", 0.2191, 0.5136, 0.9206], ["Te", "2i", 0.4856, 0.0227, 0.1655], ["O", "2i", 0.1108, 0.4708, 0.1016], ["O", "2i", 0.1683, 0.222, 0.4278], ["O", "2i", 0.1724, 0.7611, 0.9194], ["O", "2i", 0.2278, 0.5778, 0.7341], ["O", "2i", 0.2413, 0.127, 0.9025], ["O", "2i", 0.2761, 0.8928, 0.1477], ["O", "2i", 0.2884, 0.8168, 0.5296], ["O", "2i", 0.4076, 0.0775, 0.6733]], "relaxed_in": "r²SCAN", "starting_structure": "a measured one from the Crystallography Open Database"}, "values": {"gap_slope_with_pressure_meV_per_GPa": 2.0, "gap_slope_with_log_volume_eV": -0.06, "least_direct_gap_slope_with_log_volume_eV": 0.17, "hydrostatic_bulk_modulus_GPa": 28.1}, "ground_state": {"method": "r²SCAN", "program": "dft", "energy_above_hull_meV_per_atom": 0, "band_gap_eV": 3.55, "band_gap_with_spin_orbit_eV": 3.53, "magnetic_order": "none"}, "notes_on_the_results": {"notes": ["With 2% less and more volume (steps of 0.02 in ln V), and the shape and atoms relaxed, the pressure changes by +0.62 and −0.51 GPa, which is a bulk modulus of 28.1 GPa. Each 1% of volume changes a by 0.12%, b by 0.53% and c by 0.17%, and the angles too.", "The r²SCAN gap changes by +4 meV when squeezed and by +2 meV when stretched, so dE/d ln V is −0.06 eV and dE/dP is 2.0 meV per GPa. The two sides differ, so that slope is rough.", "The least direct gap changes by −1 meV when squeezed and by +5 meV when stretched, so its dE/d ln V is 0.17 eV and its dE/dP is −6.0 meV per GPa. The two sides differ, so that slope is rough.", "A slope of under 1 eV in the volume is within the method's error, so even its sign is unsure."]}, "run_times": {"this_property": ["r²SCAN relaxation in a fixed cell, 11 runs (26 atoms, 100 k-points): from 48 s (4 steps) to 1.8 min (8 steps) on 16 vCPUs (AMD EPYC), summing to 14 min.", "r²SCAN single point with band energies, 3 runs (26 atoms, 24 k-points): from 12 s to 15 s (both of those: bands at 45 k-points) on 16 vCPUs (AMD EPYC), summing to 40 s.", "Together these used 3.9 vCPU-hours."]}}